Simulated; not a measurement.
{"formula": "Hf4C2TeSe", "space_group": "P-6m2", "property": "optical response and colour of a metal", "method": {"name": "r²SCAN", "program": "dft", "known_error": "In our tests on 21 metals, its reflectance near 633 nm missed the measured one by 4 percentage points in the median, but by 19 to 28 in copper, TiN and AuAl₂, and in an earlier test by 38 in VN."}, "notes": ["The spectrum is that of independent particles, without local fields or spin–orbit coupling. The free electrons' damping isn't calculated, but taken as 0.1 eV. The transitions between bands are smeared by 0.1 eV, and their lifetimes, which would smooth peaks and dips, are left out.", "A reflectance is a flat surface's at normal incidence, and the colour is that of its mirror reflection in daylight. They and ε are means over polarisations. The film is free-standing and has that mean ε, and the sunlight is AM1.5G. The sphere is far smaller than the wavelength, and a value for a range is a mean over photon energy.", "The lowest plasmon is taken as the first energy at which ε₁ rises through zero with an ε₂ under 2, or under 5 if that zero is sharp. The strongest peak of energy loss can lie far higher. Over 8 eV ε₁ often grazes zero, so the plasmon can be many eV wide, and another zero could have counted. Its energy hasn't been tested against measurement."], "values": {"unscreened_plasma_energy_of_free_electrons_eV": 3.29, "least_unscreened_plasma_energy_over_polarisations_eV": 2.53, "polarisation_of_plasmon_and_onset": "across c", "lowest_plasmon_eV": 19.82, "interband_onset_eV": null, "reflectance_percent": {"450 nm": 37, "550 nm": 45, "633 nm": 52, "650 nm": 53}, "permittivity_at_633_nm": {"ε1": -0.97, "ε2": 14}, "interband_ε2": {"0.5 eV": 40, "0.75 eV": 36, "1 eV": 28, "1.25 eV": 26, "1.5 eV": 22, "2 eV": 13, "3 eV": 8.4, "5 eV": 10}, "plasmonic_quality_−ε1/ε2_at_633_nm": 0.07, "colour_CIELAB": {"L*": 73, "a*": 2, "b*": 10, "C*": 10}, "sunlight_absorbed_by_an_opaque_piece_percent": 49, "daylight_through_a_10_nm_film_percent": 37, "width_of_hyperbolic_range_eV": 0.0, "absorption_of_a_small_sphere_in_water_um2_per_um3": {"400 to 700 nm": 19, "700 to 1350 nm": 5.6}, "mean_interband_ε2_from_800_to_2500_nm": 30}, "structure": {"cell": {"a": 3.478, "c": 12.756}, "sites": [["Hf", "2g", 0, 0, 0.3492], ["Hf", "2h", "1/3", "2/3", 0.1676], ["C", "2i", "2/3", "1/3", 0.2594], ["Te", "1a", 0, 0, 0], ["Se", "1d", "1/3", "2/3", 0.5]], "relaxed_in": "r²SCAN", "starting_structure": "a calculated one from the Open Quantum Materials Database"}, "ground_state": {"method": "r²SCAN", "program": "dft", "energy_above_hull_meV_per_atom": 16, "magnetic_order": "none"}, "notes_on_the_results": {"notes": ["The free electrons' plasma energy is 3.29 eV (3.6 across c and 2.5 along c). The plasmon is given for light polarised across c, where the crystal conducts best. That polarisation's ε₁ first rises through zero at 0.98 eV, but with an ε₂ of 32 that is too damped to count as a plasmon. The lowest zero that is sharp, or has little loss, is the plasmon at 19.82 eV.", "Up to 8 eV, the mean ε₂ of the transitions between bands has a local peak of 12 at 5.3 eV. For light polarised across c, the ε₂ of the transitions between bands is already over 1 at 0.3 eV, the lowest energy that is looked at, so no onset is given. A clear window, in which it stays under 1 just above the plasmon, is looked for only where the plasmon lies under 5 eV.", "At 633 nm, by axis, ε is −5.2 + 14i across c and 7.5 + 14i along c. Depending on the polarisation, it reflects 57% across c and 42% along c, a contrast of 15 points.", "Between 0.5 and 5 eV, a small sphere of it in water absorbs with its most prominent peak at 2.91 eV, where its cross-section for each volume is 24 μm² per μm³ and ε is 1.5 + 7.0i for the polarisation that absorbs most. By 5 eV that cross-section has risen further, to 32. The sphere's plasmon needs ε₁ near −3.5 and a small ε₂.", "From 1.26 eV to 2.59 eV, ε₁ is negative for one polarisation and positive for another, and that is the widest of several such stretches. But to count as hyperbolic it has to be larger in size than ε₂ in both, and no such range is 0.05 eV wide. Within that stretch it comes nearest at 1.96 eV, where ε is −5.2 + 14i across c and 7.5 + 14i along c."]}, "run_times": {"this_property": ["r²SCAN single point with independent-particle optics (8 atoms, 588 k-points, 134 bands, k·p interpolation between the k-points): 2.0 min on 4 vCPUs (AMD EPYC)."]}}